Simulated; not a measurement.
{"formula": "V3Cr2Co", "space_group": "P4/mmm", "property": "magnetic ground state among collinear orders", "method": {"name": "r²SCAN", "program": "dft", "known_error": "On metals of V to Ni other than oxides and halides in our tests, it told rightly whether a magnet has a net moment or is an antiferromagnet in 82 of 96, made strong magnets' net moments 14% too large on average, and gave moments to 13 of 22 that have no magnetic order. Its competing phases and elements may have used any of our builds. Put on one zero, their energies agreed within 0.13 meV per atom in nine of ten, but about one magnetic run in fifty ended in another state."}, "notes": ["The moments are spins alone, and a site's is that within a sphere whose radius is about 0.4 of its atom's shortest bond.", "A label such as V1 counts that element's sites, in the structure's order.", "The polarisation is averaged over about 0.1 eV.", "Moments that are too large can reverse the polarisation's sign, as they do in iron.", "r²SCAN puts the magnetic metals Cr, Fe and Co too low in energy beside many of their compounds, so one that has been made can seem unstable, most of all where that element is among its competing phases.", "In our tests r²SCAN made most magnetic metals' net moments too large, a few by over half. A weak moment can be several times too large, and even a large one may not be real."], "caution": "Some of these results are doubtful; see the notes after them.", "values": {"magnetic_order": "ferrimagnetic", "kind_of_order_is_decided_in_this_method": true, "net_moment_μB_per_formula_unit": 0.4, "magnetisation_T": 0.062, "site_moments_μB": {"V1": 0.98, "V2": 0.62, "Cr": -1.47, "Co": 1.16}, "spin_polarisation_at_fermi_level_percent": 74, "list_of_orders": [{"order": "the ground state's order (spins opposed in all of the Cr–V2 pairs at 2.50 Å, none of the Co–V2 pairs at 2.52 Å, none of the Cr–Cr pairs at 2.92 Å, none of the Co–Co pairs at 2.92 Å and none of the Cr–Cr pairs at 2.94 Å)", "energy_meV_per_magnetic_atom": -8.4}, {"order": "Cr and Co opposed to V (spins opposed in all of the Cr–V2 pairs at 2.50 Å, all of the Co–V2 pairs at 2.52 Å, none of the Cr–Cr pairs at 2.92 Å, none of the Co–Co pairs at 2.92 Å and none of the Cr–Cr pairs at 2.94 Å) (1.5 μB on Co)", "energy_meV_per_magnetic_atom": 0}, {"order": "spins opposed in all of the Cr–V2 pairs at 2.50 Å, half of the Co–V2 pairs at 2.52 Å, none of the Cr–Cr pairs at 2.92 Å, none of the Co–Co pairs at 2.92 Å and all of the Cr–Cr pairs at 2.94 Å (0.2 μB on only 2/3 of the V and 0.5 μB on Cr)", "energy_meV_per_magnetic_atom": 16.3}]}, "structure": {"cell": {"a": 2.921, "c": 8.68}, "sites": [["V", "1a", 0, 0, 0], ["V", "2g", 0, 0, 0.3346], ["Cr", "2h", 0.5, 0.5, 0.1696], ["Co", "1d", 0.5, 0.5, 0.5]], "relaxed_in": "r²SCAN", "starting_structure": "a calculated one from the Alexandria database"}, "ground_state": {"method": "r²SCAN", "program": "dft", "energy_above_hull_meV_per_atom": 63}, "notes_on_the_results": {"notes": ["By their coarse meshes of k-points, the list's energies can be several meV off.", "Spins are opposed in all of the Cr–V2 pairs at 2.51 Å and in none of the Co–V2 pairs at 2.52 Å.", "This is the lowest state found from 43 collinear starts. The list's distances and energies, per V or Cr or Co atom, are from rougher runs with fewer k-points, on the structure relaxed from parallel spins. With the two compared states relaxed and with the full k-points, this state lies 9.5 meV per V or Cr or Co atom below the state that parallel spins led to. Some spins of a parallel start turned over by themselves, so there is no relaxed parallel state to compare with. The list leaves out further states, from +27 up."]}}